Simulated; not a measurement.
{"formula": "SrCa3O4", "space_group": "Pm-3m", "property": "lattice thermal conductivity", "of": {"temperature_K": 600}, "method": {"name": "the phonons' Boltzmann equation with three-phonon, four-phonon and isotope scattering, and wave-like tunnelling between branches, on forces from r²SCAN", "program": "The DFT code, phono3py 4.13 and FourPhonon 1.3, with our own scripts for the force constants", "known_error": "In our tests near 300 K, some in PBEsol, crystals that were too anharmonic for this method or had imaginary modes came out at 0.3 to 4 times the measured value."}, "notes": ["Sr and Ca are ordered here on sites with like surroundings, over which a real sample may mix them at random. The conductivity is the ordered model's. Scattering by disorder is left out, so the disordered alloy's may be several times lower, above all where it mixes unlike masses.", "An element's sites are numbered in the order in which the structure lists them.", "Wavevectors q are in the reciprocal axes of the conventional cell.", "The remaining notes are on the crystal's structure and ground state.", "The gap in r²SCAN is typically 20 to 30% too narrow, by our tests."], "caution": "Some of these results are doubtful; see the notes after them.", "values": {"conductivity_W_per_m_K": null}, "structure": {"cell": {"a": 4.901}, "sites": [["Sr", "1a", 0, 0, 0], ["Ca", "3c", 0, 0.5, 0.5], ["O", "1b", 0.5, 0.5, 0.5], ["O", "3d", 0.5, 0, 0]], "relaxed_in": "r²SCAN", "starting_structure": "a calculated one from the Materials Project"}, "ground_state": {"method": "r²SCAN", "program": "dft", "energy_above_hull_meV_per_atom": 45, "magnetic_order": "none"}, "notes_on_the_results": {"notes": ["The conductivity isn't settled, since at 600 K the calculated widths of its phonons are on average 8.2% of their frequencies, and we trust this perturbation theory only up to 8%. Without four-phonon scattering, whose calculated rates are unsure once they are so high, the mean width would be 4.3%. The fitted force constants give no imaginary phonon.", "The solution itself came to 5.16 W/(m K), as a mean over directions. That and the figures below may be far off, and count as no values. In our tests, crystals that were too anharmonic mostly came out at 0.4 to 0.9 times their measured conductivities, but CuI at 4 times. The force constants were fitted to the forces in 62 randomly displaced supercells, with Born charges found by perturbation theory with r²SCAN.", "The heat capacity is 2.71 MJ/(m³ K). In displacements as large as classical thermal motion's, the cubic forces are 20% of the harmonic ones. The strongest bonds set that figure, which says little of a loosely held atom. Over all the modes, most of which carry little heat, the phonons' widths are on average 8.2% of their frequencies, and would be 4.3% without four-phonon scattering. Four-phonon collisions make 14% of the scattering of those that carry the heat.", "Half of the heat is carried by phonons below 63 cm⁻¹, and nine tenths below 199, in a spectrum that reaches 543. Half is carried by free paths of over 38 nm, in modes that hold 0.36% of the heat capacity. Half is carried by phonons that are faster than 4.0 km/s, and half by those that live longer than 6.3 ps. These medians follow whichever modes still carry the heat, so more scattering can raise them.", "By frequency, in steps of 50 cm⁻¹ from zero, the shares of the heat are 35, 32, 15, 7, 3 and 4%, with 3% above 300. By branch, counted from the lowest at each wavevector, the first 6 carry 40, 27, 16, 1, 2 and 2%, and the other 18 together 11%.", "These are the 8 modes with the largest shares of the heat on this mesh of 1,331 wavevectors, each with its number of equivalent wavevectors, its frequency, speed and lifetime, and their joint share: branch 1 at q = (1/11, 0, 0), ×6, 26 cm⁻¹, 4.2 km/s, 100 ps, 11.3%; branch 2 at q = (1/11, 0, 0), ×6, 26 cm⁻¹, 4.2 km/s, 100 ps, 11.3%; branch 1 at q = (1/11, 1/11, 0), ×12, 37 cm⁻¹, 4.2 km/s, 46 ps, 8.9%; branch 1 at q = (2/11, 1/11, 0), ×24, 58 cm⁻¹, 4.0 km/s, 22 ps, 6.1%; branch 3 at q = (1/11, 1/11, 0), ×12, 63 cm⁻¹, 7.1 km/s, 6.8 ps, 3.6%; branch 3 at q = (1/11, 1/11, 1/11), ×8, 77 cm⁻¹, 7.0 km/s, 6.6 ps, 2.1%; branch 3 at q = (2/11, 1/11, 1/11), ×24, 107 cm⁻¹, 6.5 km/s, 2.8 ps, 1.9%; branch 1 at q = (3/11, 1/11, 0), ×24, 79 cm⁻¹, 3.6 km/s, 9.5 ps, 1.9%. The modes nearest Γ also stand for the longer waves that the mesh misses, so their shares, and those of the lowest frequencies, depend on the mesh.", "It would be 23% higher without four-phonon scattering, the same with one isotope of each element, and the same by relaxation times. Tunnelling between modes gives 10% of it, or 0.50 W/(m K), which is left out of the shares of the heat above. Our own correction for the longest sound waves, which phono3py's mesh samples poorly, gives 15% of the conductivity. In grains of 100 nm, whose walls scatter every phonon, it is 3.36 W/(m K), or 65% as much. Of the heat in those grains, tunnelling aside, half is carried below 103 cm⁻¹ and nine tenths below 268, and the lowest three branches carry 73%. Tunnelling isn't calculated again for the mean values without four-phonon scattering, with one isotope of each element and in grains, but is held at 0.50 W/(m K).", "By the fitted force constants, the lowest optical mode at Γ is 152 cm⁻¹, with 46% of its kinetic energy on Sr, 33% on Ca and 20% on O (12% on O2); and the lowest mode of the waves that double the cell, at X, is 110 cm⁻¹, moving the atoms mostly across the wavevector, with 69% of its kinetic energy on Sr, 20% on Ca and 11% on O (11% on O2).", "At 600 K its phonons are strongly damped. Heat then also shifts their frequencies, which is left out, and can change the value by a third or more.", "A separate calculation of its harmonic spectrum, by frozen waves, found no imaginary mode at its own wavevectors."]}, "run_times": {"this_property": ["Drawing of randomly displaced supercells: 1 s on 4 vCPUs (Intel Xeon).", "r²SCAN single point, 66 runs: from 5 s (24 atoms, 2×2×2 k-mesh) to 39 s (40 atoms, 12 k-points) on 4 vCPUs, summing to 16 min.", "r²SCAN DFPT permittivity and Born charges with their ground state (8 atoms, 5×5×5 k-mesh, further k-points of its own for the field's response): 8 s on 4 vCPUs (AMD EPYC 9R45).", "phono3py and FourPhonon, phonon Boltzmann transport with three-phonon scattering and randomly sampled four-phonon processes, after a fit of force constants to given forces (8 atoms, 1,331 three-phonon q-points): 55 s on 16 vCPUs (AMD EPYC).", "Together these used 78 vCPU-minutes."]}}